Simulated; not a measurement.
{"formula": "Ag3BiTe3", "space_group": "R-3", "property": "surface energy and band edges", "of": {"face": "(2 -1 -1 3)", "termination": "Ag, with Ag at 0.28 Å and Ag at 0.37 Å beneath it as cut"}, "method": {"name": "r²SCAN+rVV10 on a slab", "program": "dft"}, "notes": ["The slab is bare and stoichiometric. A learned potential (PET-OMat) chose its cut and starting positions, from which r²SCAN+rVV10 relaxed it, with its middle held.", "The values leave out spin–orbit coupling.", "The remaining notes are on the crystal's structure and ground state.", "The ground state's two gaps alone don't show whether spin–orbit coupling has inverted the bands.", "r²SCAN+rVV10 puts Cu's and Ag's filled d levels too high, so such a compound's gap is typically 0.6 to 1.1 eV too narrow, and can close.", "With spin–orbit coupling a gap in r²SCAN+rVV10 is usually too narrow, unless the bands are inverted, so it needn't be nearer the real one than the gap without."], "caution": "Some of these results are doubtful; see the notes after them.", "structure": {"cell": {"a": 7.717, "c": 22.679}, "sites": [["Ag", "18f", 0.0085, 0.3693, 0.3658], ["Bi", "6c", 0, 0, 0.1681], ["Te", "18f", 0.0005, 0.685, 0.4256]], "relaxed_in": "r²SCAN+rVV10", "starting_structure": "a calculated one from the Alexandria database", "slab": {"atoms": 70, "thickness_A": 17.2, "surface_cell": {"a": 8.77, "b": 13.37, "gamma": 75.3}}}, "values": {"surface_energy_J_per_m2": null, "ionisation_energy_eV": null, "electron_affinity_eV": null}, "ground_state": {"method": "r²SCAN+rVV10", "program": "dft", "energy_above_hull_meV_per_atom": 35, "magnetic_order": "none"}, "notes_on_the_results": {"notes": ["More than 3.5 Å below the face, neighbouring atoms move 0.6 Å against each other as the slab relaxes, so it may no longer be a piece of this crystal. So its figures are unreliable, and none is given as a value.", "The cut breaks 5.3 Ag–Te (2.82 to 3.02 Å) and 3.5 Bi–Te (3.12 to 3.16 Å) bonds per nm², besides 2.6 Ag–Ag (2.91 to 3.13 Å) contacts, for the two new faces together."], "on_the_method": {"known_error": "None applies, since it gives no value."}}, "run_times": {"this_property": ["The learned potential PET-OMat, first guess at the structure, which DFT may not use (14 atoms): 12 s on 4 vCPUs (Intel Xeon).", "The learned potential PET-OMat, screening and relaxations of candidate slabs, 3 runs (at most 128 atoms): from 1.8 min (1 face) to 9.4 min (14 faces) on 16 vCPUs (AMD EPYC), summing to 15 min.", "r²SCAN+rVV10 relaxation in a fixed cell, 7 runs (cell with vacuum): from 64 s (42 atoms, 4 k-points, 13 steps) to 6.8 min (112 atoms, 3 k-points, 11 steps) on 16 vCPUs, summing to 21 min.", "r²SCAN+rVV10 relaxation in a fixed cell (28 atoms, 6 k-points, cell with vacuum, 12 steps): 2.0 min on 4 vCPUs (AMD EPYC 9R45).", "r²SCAN+rVV10 single point, 9 runs (cell with vacuum): from 14 s (28 atoms, 4 k-points) to 4.2 min (112 atoms, 8 k-points) on 16 vCPUs (Intel Xeon), summing to 19 min.", "r²SCAN+rVV10 single point, 4 runs: from 14 s (14 atoms, 36 k-points) to 64 s (14 atoms, 128 k-points) on 4 vCPUs, summing to 2.9 min.", "r²SCAN+rVV10 single point with band energies, 4 runs (cell with vacuum): from 1.9 min (42 atoms, 9 k-points, bands at 20 k-points) to 9.3 min (112 atoms, 8 k-points, bands at 11 k-points) on 16 vCPUs (Intel Xeon), summing to 25 min.", "r²SCAN+rVV10 single point with band energies, 2 runs (14 atoms, bands at 1 k-point): 11 s (25 k-points) and 19 s (50 k-points) on 4 vCPUs (Intel Xeon).", "HSE06 single point with band energies (14 atoms, 50 k-points, bands at 7 k-points): 66 s on 16 vCPUs (Intel Xeon).", "HSE06 single point, 2 runs (cell with vacuum): 93 s (28 atoms, 4 k-points) and 9.2 min (70 atoms, 3 k-points) on 16 vCPUs (Intel Xeon).", "Together these used 25 vCPU-hours.", "These runs were for 4 cuts of its faces together."]}}